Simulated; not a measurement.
{"formula": "SmTiO3Cl", "space_group": "C2/m", "property": "Seebeck coefficient against doping and temperature", "of": {"carriers": "electrons"}, "method": {"name": "Boltzmann equation at a constant relaxation time, on r²SCAN's bands with spin–orbit coupling", "program": "VASP 6.6.1 and BoltzTraP2 26.3.1", "known_error": "In our only tests with gaps over 1 eV in r²SCAN, on three oxides and TiCoSb, whose gaps reach 2.2 eV, it fell short of all 14 measured coefficients, typically by a third."}, "notes": ["The bands are VASP's, with its own PAW files, since our DFT code can't give spin–orbit coupling with the PAW files that we made to hold 4f in the core. So their gap without the coupling can differ from the ground state's.", "BoltzTraP2 interpolated the bands from 258 k-points that symmetry leaves distinct, and misses further points near the edges by about 1 meV.", "Each mass is that of one parabolic band with as many electrons and the same conductivity or Seebeck coefficient.", "While one sign of carrier conducts, the coefficient depends on how the relaxation time changes with energy, and not on its length. The second set of values has scattering in proportion to the density of states, which in doped crystals missed measurements by more, nearly always falling short, and sometimes had the wrong sign.", "Doping only moves the Fermi level in the static crystal's bands, which is crude at 10²¹ per cm³. Phonon drag and polarons are left out, and whether the crystal can be so doped or so heated isn't calculated.", "The remaining notes are on the crystal's structure and ground state.", "Sm is calculated as trivalent, with its 4f electrons held in the core, so their moment and levels are left out. Its PAW file is pslibrary's, regenerated with an added f projector that was set by agreement with VASP.", "Sm's empty 4f level may really lie below the conduction band, and narrow the gap.", "The gap in r²SCAN is usually too narrow, unless a real 4f level lies inside it."], "caution": "Some of these results are doubtful; see the notes after them.", "structure": {"cell": {"a": 9.767, "b": 3.945, "c": 10.098, "beta": 106.68}, "sites": [["Sm", "4i", 0.22, 0, 0.2055], ["Ti", "4i", 0.3794, 0, 0.5659], ["O", "4i", 0.1682, 0, 0.4385], ["O", "4i", 0.3519, 0, 0.7408], ["O", "4i", 0.4235, 0, 0.3793], ["Cl", "4i", 0.1124, 0, 0.9033]], "relaxed_in": "r²SCAN", "starting_structure": "a measured one from the Crystallography Open Database"}, "values": {"net_doping_per_cm3": [1e+18, 1e+19, 1e+20, 1e+21], "seebeck_coefficient_microvolt_per_K": {"300 K": [-734, -536, -338, -141], "600 K": [-781, -583, -384, -182], "900 K": [-804, -606, -407, -206]}, "seebeck_coefficient_with_scattering_by_density_of_states_microvolt_per_K": {"300 K": [-742, -544, -348, -164], "600 K": [-802, -603, -405, -203], "900 K": [-812, -614, -414, -209]}, "seebeck_coefficient_by_axis_microvolt_per_K": {"best conducting": {"300 K": [-738, -539, -341, -144], "600 K": [-783, -584, -385, -183], "900 K": [-804, -606, -407, -205]}, "second": {"300 K": [-710, -512, -313, -113], "600 K": [-767, -568, -370, -174], "900 K": [-808, -609, -411, -216]}, "third": {"300 K": [-633, -434, -235, -39], "600 K": [-720, -522, -326, -155], "900 K": [-839, -642, -447, -282]}}, "conductivity_over_relaxation_time_1e18_per_ohm_m_s": {"300 K": [0.0041, 0.041, 0.41, 4.0], "600 K": [0.0039, 0.039, 0.39, 3.8], "900 K": [0.0036, 0.036, 0.36, 3.5]}, "conductivity_over_relaxation_time_by_axis_1e18_per_ohm_m_s": {"best conducting": {"300 K": [0.011, 0.11, 1.1, 11], "600 K": [0.011, 0.11, 1.1, 10], "900 K": [0.0099, 0.099, 0.98, 9.6]}, "second": {"300 K": [0.0014, 0.014, 0.14, 1.1], "600 K": [0.0011, 0.011, 0.11, 0.99], "900 K": [0.00098, 0.0098, 0.098, 0.94]}, "third": {"300 K": [2.6e-05, 0.00026, 0.0023, 0.011], "600 K": [1.2e-05, 0.00012, 0.0011, 0.0081], "900 K": [1e-05, 0.0001, 0.001, 0.0093]}}, "fermi_level_above_the_conduction_band_bottom_eV": {"300 K": [-0.17, -0.11, -0.05, 0.03], "600 K": [-0.37, -0.25, -0.13, 0.0], "900 K": [-0.59, -0.41, -0.23, -0.03]}, "conductivity_mass_in_electron_masses": {"300 K": [6.8, 6.8, 6.8, 7.1], "600 K": [7.2, 7.2, 7.2, 7.4], "900 K": [7.8, 7.8, 7.8, 8.0]}, "seebeck_mass_in_electron_masses": {"300 K": [6.5, 6.5, 6.4, 5.6], "600 K": [4.6, 4.6, 4.6, 4.1], "900 K": [3.7, 3.7, 3.7, 3.4]}, "highest_power_factor_over_relaxation_time_1e10_W_per_m_K2_s": {"300 K": 8.2, "600 K": 13, "900 K": 15}, "doping_at_that_power_factor_per_cm3": {"300 K": 7e+20, "600 K": 1e+21, "900 K": 1e+21}, "seebeck_coefficient_at_that_power_factor_microvolt_per_K": {"300 K": -173, "600 K": -182, "900 K": -206}, "gap_of_these_bands_eV": 3.75}, "ground_state": {"method": "r²SCAN", "program": "our DFT code", "energy_above_hull_meV_per_atom": 0, "magnetic_order_without_4f_moments": "none"}, "notes_on_the_results": {"notes": ["The electrons are so heavy that they may hop rather than move in bands, which the calculation assumes.", "The bands have a gap of 3.75 eV, against a gap of 3.76 eV without spin–orbit coupling. The 4f electrons of Sm are held in the core. That leaves out their moments, which would scatter the carriers, and their levels, which may lie in the gap and trap them.", "Within 0.3 eV of their bottom, the conduction bands have minima at the zone-boundary point k = (1, 0, 0) (one valley) and at a point near k = (1, 0.11, −0.49) (2 valleys, 0.28 eV higher). Here k is in the reciprocal axes of the conventional cell. Valleys with a barrier of under 15 meV between them count as one.", "The values without an axis are for grains of all orientations side by side. In so low a symmetry the axes are the conductivity's principal ones, which are found anew at each doping and temperature. It can conduct under 5% as well along the third as it does at best, so the coefficient there is of little use.", "The highest power factor is sought among the dopings of 10¹⁷ to 10²¹ per cm³ that give the coefficient the carriers' own sign, and leave the Fermi level within 0.5 eV of the gap. At 600 and 900 K it is still rising at one of those limits."]}, "run_times": {"this_property": ["VASP, r²SCAN single point, 2 runs (12 atoms): 67 s (30 k-points, light settings) and 3.5 min (120 k-points) on 4 vCPUs (AMD EPYC).", "VASP, r²SCAN single point with band energies (12 atoms, 48 k-points, bands at 141 k-points): 6.0 min on 16 vCPUs (AMD EPYC).", "VASP, r²SCAN+SOC single point with band energies, 3 runs (12 atoms, 48 k-points): from 8.4 min (bands at 5 k-points) to 42 min (bands at 227 k-points) on 16 vCPUs (AMD EPYC), summing to 67 min.", "BoltzTraP2, band interpolation and Boltzmann transport (12 atoms, 16 bands, 258 irreducible k-points): 8 s on 4 vCPUs (Intel Xeon).", "BoltzTraP2, band interpolation and search for valleys (12 atoms, 16 bands, 258 irreducible k-points): 5 s on 4 vCPUs (Intel Xeon).", "Together these used 20 vCPU-hours."]}}